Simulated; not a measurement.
{"film": "borophosphosilicate glass with three B and two P to 14 Si", "gas": "N₂", "method": "Plane-wave PAW DFT in VASP 6.6.1, at Γ, in fixed periodic cells with one neutral molecule or atom of the gas. The learned potential PET-MAD-S 1.6, with D3, proposed the sites and paths, and chose the optimiser's steps. Any structure here was then relaxed on r²SCAN+rVV10's own forces, with a cutoff of 400 eV and VASP's standard PAW datasets for most non-metals. Those settings also gave the vibrations, and leave multiple bonds such as N₂'s about 1% too long. Energies are single points at those structures, with more accurate datasets and a cutoff of 600 eV, in r²SCAN+rVV10, rev-vdW-DF2, PBE0-D3(BJ) and r²SCAN. The last lacks long-range dispersion, and any of them may prefer another site or path than the first's. Spin is assumed to be absent. Energies have no zero-point or thermal term, unless they say so.", "cells": "The film is modelled by 5 periodic cells, with no surface, which were chosen from 12 for a low energy and a wide gap. Each was built from chosen groups, with no dangling bond, by Wooten, Winer and Weaire's bond switching on our own rough springs, at a chosen 2.18 g/cm³, so its chemistry is assumed, and a deposited film has more defects. The learned potential PET-MAD-S 1.6 then relaxed each, with or without a brief anneal, and kept whichever of 40 or more local disturbances lowered it, and r²SCAN+rVV10 relaxed it to zero stress. This case tried 5 of them, with their atoms relaxed again in VASP.", "check_against_measurements": "This case has no verdict of its own. r²SCAN+rVV10's medians, with zero-point energy, were compared with measurements by marks that were set beforehand. Plain, melt-quenched amorphous SiO₂ passes, against silica glass. For He, Ne, H₂, O₂, Ar and N₂ the barriers to diffusion are off by 0.11 eV (14%) on average, and the permeabilities, at 200 to 1,000 °C, by a factor of 5. With Kr too, the permeabilities' activation energies are off by 0.16 eV (19%). Ar's barriers are too high, and O₂'s and N₂'s too low. SiO₂ of ordinary density that was built by bond switching is too open: its permeabilities are about 30 times too high, and their activation energies just miss their mark of 25%. A looser set of four barriers to diffusion, whose real films may differ from these cells, is off by 44%, and misses its mark of 35%. He's in amorphous ZrSiO₄ is within 1%, and water's is too low by under 10% in SiO₂ and by about a quarter in porous SiCOH, but H₂'s in hydrogenated carbon is six times too high. Against membranes that probably have pores or defects, with no mark, the activation energies of He and H₂ in SiC:H are six to eight times too high, and in the most methylated SiCOH, He's is about 20% too high and CO₂'s a third of the measured one. So a deposited film may pass a gas far more easily than these cells do.", "known_errors": "These are of the barrier to permeation in r²SCAN+rVV10, with percentages of the values' mean size. A case's cells scatter by 0.42 eV (37%) on average, as a standard deviation, so a median of five is itself rough. In cells of 22 films, nearly all of light elements, eight k-points or single points in a second code (our DFT code) each moved it by under 0.01 eV (under 1%) on average. Relaxing at the final settings moved it by 0.02 eV (1%), mostly through one cell that fell by a fifth. In the learned potential, eight copies of the cell with one molecule lowered it by 0.04 eV (3%) on average, and by up to 0.12 eV, in the 20 that converged. A harder search from another seed gave the same value, to 0.03 eV, in 24 of 28 cells, a lower one in two, a higher one in one, and no path in one. ", "film_alone": {"atoms_in_a_cell": {"Si": 28, "B": 6, "P": 4, "O": 75}, "density_g_per_cm3": 2.26, "median_gap_at_Γ_eV": {"r²SCAN+rVV10": 5.76, "rev-vdW-DF2": 5.02, "PBE0-D3(BJ)": 7.77, "r²SCAN": 5.89}}, "definitions": "A cell's path is the lowest that was found on which the gas can go on without end, in any one direction, through the periodic film. A window is a narrow place between two voids, and a top is a maximum of the energy along a path. The barrier to permeation is the highest top's energy minus the free gas's, and is negative where the whole path lies below that. The barrier to diffusion is that top's energy minus the cell's lowest site's, for a gas that has come to equilibrium among the sites. The gas has to stay whole, with no new covalent bond, though it may bind to a metal's ion, and H₂O, NH₃, HF and H₂ to any cation. Nothing here includes pinholes, cracks, grain boundaries, pores wider than a cell or transport after a reaction, any of which can carry far more in a real film. The potential searched the windows, dropping any hop in which the gas reacts, and it alone shows that a path joins up. DFT converged those of its tops that could be the highest, and their rivals, and then relaxed to both sides of the highest. A ring is a loop of the film's bonds at that top. The gas is followed in straight lines from the top to the minima on both sides, and may cross the smallest ring well before or after the top, which counts only if that ring is still whole. A larger ring is also named if one was found around the gas at the top. A top's lowest vibration is taken for the one along the path, and is left out. The gas's vibrations are harmonic, with the film held. One whose force constant is negative or under 0.05 eV/Å² is listed as soft, and is raised to that wherever it's used. The film's strain energy is that of its atoms as they stand, with the gas taken away, minus the relaxed film's. Two of the film's atoms count as bonded up to 0.33 Å beyond their covalent radii's sum, but not a metal to a metal, Si or Ge, nor two cations that only share an edge. A bond is listed as broken or made only if their distance also changes by more than 0.5 Å.", "cells_with_a_value": 5, "median_barrier_to_permeation_eV": {"rev-vdW-DF2": 1.04, "PBE0-D3(BJ)": 0.97}, "methods_with_dispersion_agree_on_that": {"on_the_sign": true, "spread_eV": 0.12, "as_a_percent_of_r²SCAN+rVV10's": 13}, "median_barrier_to_diffusion_eV": {"rev-vdW-DF2": 1.2, "PBE0-D3(BJ)": 1.18}, "r²SCAN+rVV10's_medians_with_the_gas's_zero-point_energy_eV": {"permeation": 0.98, "diffusion": 1.21}, "rough_permeability": {"about": "By transition-state theory at each cell's highest top alone: (kT/h) × (q_top/q_gas) × exp(−E/kT) × L²/(3V) ÷ RT. E is the barrier to permeation with no zero-point energy, L the path's repeat and V the cell's volume. q_top is the partition function of the gas's vibrations there, less the lowest, and q_gas the free ideal gas's in a unit volume, both from the bottoms of their wells. Every method takes r²SCAN+rVV10's vibrations. For a dilute gas, the flux through a film is this times the difference in pressure, divided by the thickness. It leaves out other paths and tops, tunnelling, the film's own motion and any change in the film on heating. It's therefore uncertain by a power of ten at best, and by many where the barrier is high, the film is cold or the cells differ.", "median_log10_of_mol_per_m_s_Pa": {"25 °C": {"r²SCAN+rVV10": -31.4, "rev-vdW-DF2": -33.2, "PBE0-D3(BJ)": -32.3, "r²SCAN": -36.0}, "200 °C": {"r²SCAN+rVV10": -25.3, "rev-vdW-DF2": -26.4, "PBE0-D3(BJ)": -25.8, "r²SCAN": -28.2}, "400 °C": {"r²SCAN+rVV10": -22.1, "rev-vdW-DF2": -22.9, "PBE0-D3(BJ)": -22.5, "r²SCAN": -24.2}, "900 °C": {"r²SCAN+rVV10": -18.8, "rev-vdW-DF2": -19.2, "PBE0-D3(BJ)": -19.0, "r²SCAN": -20.0}}, "r²SCAN+rVV10's_in_each_cell": {"25 °C": [-32.5, -40.3, -31.4, -27.6, -23.7], "200 °C": [-25.9, -31.1, -25.3, -23.0, -20.4], "400 °C": [-22.6, -26.5, -22.1, -20.6, -18.6], "900 °C": [-19.0, -21.6, -18.8, -18.0, -16.7]}}, "by_cell": {"cell 1": {"search": "The potential tried 73 windows and relaxed 33 hops among 34 sites, in 31,975 force calls. The path repeats after 16.4 Å. DFT was run at 1 of its 4 tops, and at 1 of rival paths.", "highest_top": {"energy_above_the_free_gas_eV": {"rev-vdW-DF2": 1.04, "PBE0-D3(BJ)": 1.17, "r²SCAN": 1.3}, "r²SCAN+rVV10": {"it_is": "a converged saddle", "zero-point_energy_above_the_free_gas's_eV": 0.05, "gas's_wavenumbers_per_cm": [140, 180, 210, 280, 2480], "gas's_bonds_Å": [1.113], "nearest_contacts_Å": "N···B 2.59, N···O 2.63, N···O 2.75, N···O 2.77, N···O 2.81, N···O 2.83", "gas's_Bader_charge": -0.02, "from_its_centre_to_the_untouched_film's_nearest_atom_Å": 1.97, "film's_largest_move_Å": "O 1.21", "film's_strain_energy_eV": 0.63, "part_of_that_which_stays_once_the_film_is_relaxed_without_the_gas_eV": 0.04, "film's_bonds_changed": "none", "gas's_atoms_from_its_centre_Å": "N 0.03 0.22 0.51; N -0.03 -0.22 -0.51", "film's_atoms_within_4_Å_of_that_centre": "O 2.24 1.15 -0.57; B -2.44 0.67 -0.83; O -2.72 0.21 0.43; O 2.40 -1.36 0.18; O -1.82 1.86 -1.06; B 1.60 -2.22 0.89; O -1.89 -2.30 -0.04; Si -2.57 -1.29 1.00; O 0.67 -2.98 0.25; Si 3.07 0.11 0.32; O -1.65 -1.29 2.32; O 0.51 3.07 -0.97; O -2.70 -0.20 -1.86; Si -0.74 -3.35 -0.45; O 0.91 0.72 3.34; Si -0.86 2.92 -1.82; Si 2.07 2.69 -1.01; O 2.96 0.62 1.88; O 1.76 -2.28 2.25; O -0.65 -3.26 -2.06"}}, "barrier_to_diffusion_eV": {"rev-vdW-DF2": 1.2, "PBE0-D3(BJ)": 1.34, "r²SCAN": 1.25}, "the_step_across_that_top_in_r²SCAN+rVV10": {"gas's_move_Å": 9.5, "film's_largest_move_Å": 0.2, "smallest_ring_found_that_the_gas_passes_through": "Si₅B₂O₇", "top_above_the_minima_on_its_two_sides,_at_the_relaxations'_settings_eV": [1.01, 1.04]}}, "cell 2": {"search": "The potential tried 72 windows and relaxed 32 hops among 31 sites, in 32,312 force calls. The path repeats after 11.6 Å. DFT was run at 1 of its 5 tops, and at 0 of rival paths.", "highest_top": {"energy_above_the_free_gas_eV": {"r²SCAN+rVV10": 1.41, "rev-vdW-DF2": 1.5, "PBE0-D3(BJ)": 1.55, "r²SCAN": 1.69}, "r²SCAN+rVV10": {"it_is": "a converged saddle", "zero-point_energy_above_the_free_gas's_eV": 0.06, "gas's_wavenumbers_per_cm": [210, 240, 290, 310, 2470], "gas's_bonds_Å": [1.113], "nearest_contacts_Å": "N···O 2.45, N···O 2.55, N···O 2.58, N···O 2.64, N···B 2.64, N···O 2.76", "gas's_Bader_charge": -0.04, "from_its_centre_to_the_untouched_film's_nearest_atom_Å": 1.9, "film's_largest_move_Å": "O 0.66", "film's_strain_energy_eV": 0.7, "film's_bonds_changed": "none", "gas's_atoms_from_its_centre_Å": "N 0.54 -0.09 0.12; N -0.54 0.09 -0.12", "film's_atoms_within_4_Å_of_that_centre": "O -0.08 2.41 0.82; O 0.25 -2.26 1.20; B 0.29 1.79 1.97; O 1.15 -0.43 -2.42; O 0.71 1.96 -1.75; O -2.08 -1.93 0.30; O -0.65 1.02 2.60; O -1.01 0.60 -2.79; O -0.81 -2.21 -1.96; P 0.49 0.93 -2.92; Si 0.76 -2.02 -2.24; Si 0.21 3.06 -0.63; P -1.27 -2.55 1.49; O 1.59 -2.69 -1.01; Si -2.28 -2.14 -1.32; Si 1.60 -2.94 0.60; O -1.56 -1.52 2.61; O 1.57 1.91 2.39; Si -0.79 -0.35 3.45; O -3.02 -0.84 -1.96; O 2.92 -2.27 1.21; Si -2.58 0.30 -3.03"}}, "barrier_to_diffusion_eV": {"r²SCAN+rVV10": 1.69, "rev-vdW-DF2": 1.77, "PBE0-D3(BJ)": 1.82, "r²SCAN": 1.76}, "the_step_across_that_top_in_r²SCAN+rVV10": {"gas's_move_Å": 5.3, "film's_largest_move_Å": 0.6, "smallest_ring_found_that_the_gas_passes_through": "Si₄BP₂O₇", "top_above_the_minima_on_its_two_sides,_at_the_relaxations'_settings_eV": [0.73, 1.15]}}, "cell 3": {"search": "The potential tried 72 windows and relaxed 33 hops among 26 sites, in 33,024 force calls. The path repeats after 16.3 Å. DFT was run at 1 of its 11 tops, and at 1 of rival paths.", "highest_top": {"energy_above_the_free_gas_eV": {"r²SCAN+rVV10": 0.92, "rev-vdW-DF2": 1.14, "PBE0-D3(BJ)": 0.97, "r²SCAN": 1.19}, "r²SCAN+rVV10": {"it_is": "a converged saddle", "zero-point_energy_above_the_free_gas's_eV": 0.05, "gas's_wavenumbers_per_cm": [160, 160, 280, 280, 2480], "gas's_bonds_Å": [1.112], "nearest_contacts_Å": "N···B 2.56, N···O 2.58, N···O 2.69, N···O 2.71, N···O 2.78, N···O 2.82", "gas's_Bader_charge": -0.03, "from_its_centre_to_the_untouched_film's_nearest_atom_Å": 1.99, "film's_largest_move_Å": "O 0.83", "film's_strain_energy_eV": 0.67, "film's_bonds_changed": "none", "gas's_atoms_from_its_centre_Å": "N 0.38 -0.17 0.37; N -0.38 0.17 -0.37", "film's_atoms_within_4_Å_of_that_centre": "B 1.90 1.37 -1.01; O -1.50 -1.07 1.88; O -1.36 1.46 1.89; O 2.33 0.16 -1.46; O 0.99 2.07 -1.73; O 2.26 1.92 0.19; O -0.60 -2.98 0.24; O 1.42 -2.43 -1.23; P -2.14 0.30 2.26; O -2.93 -0.96 -0.76; O -1.00 -2.11 -2.16; Si -0.05 -3.04 -1.28; Si 2.62 -1.42 -1.59; Si -1.52 -2.64 1.47; Si -2.36 -1.29 -2.24; O -2.17 0.13 -3.05; B 0.70 2.21 -3.03; O 0.24 -0.20 -3.82; O -3.56 0.21 1.60"}}, "barrier_to_diffusion_eV": {"r²SCAN+rVV10": 1.2, "rev-vdW-DF2": 1.32, "PBE0-D3(BJ)": 1.18, "r²SCAN": 1.19}, "the_step_across_that_top_in_r²SCAN+rVV10": {"gas's_move_Å": 4.4, "film's_largest_move_Å": 0.9, "smallest_ring_found_that_the_gas_passes_through": "Si₆B₂PO₉", "larger_ring_found_around_the_gas_at_the_top": "Si₅B₃P₂O₁₀", "top_above_the_minima_on_its_two_sides,_at_the_relaxations'_settings_eV": [0.35, 0.62]}}, "cell 4": {"search": "The potential tried 71 windows and relaxed 9 hops among 22 sites, in 15,276 force calls. The path repeats after 12.0 Å. DFT was run at 1 of its 4 tops, and at 0 of rival paths.", "highest_top": {"energy_above_the_free_gas_eV": {"r²SCAN+rVV10": 0.68, "rev-vdW-DF2": 0.8, "PBE0-D3(BJ)": 0.8, "r²SCAN": 0.96}, "r²SCAN+rVV10": {"it_is": "a converged saddle", "zero-point_energy_above_the_free_gas's_eV": 0.05, "gas's_wavenumbers_per_cm": [140, 180, 230, 270, 2480], "gas's_bonds_Å": [1.112], "nearest_contacts_Å": "N···B 2.54, N···O 2.68, N···O 2.69, N···O 2.70, N···O 2.78, N···O 2.83", "gas's_Bader_charge": -0.01, "from_its_centre_to_the_untouched_film's_nearest_atom_Å": 2.26, "film's_largest_move_Å": "O 0.49", "film's_strain_energy_eV": 0.34, "film's_bonds_changed": "none", "gas's_atoms_from_its_centre_Å": "N 0.09 -0.52 0.18; N -0.09 0.52 -0.18"}}, "barrier_to_diffusion_eV": {"r²SCAN+rVV10": 0.93, "rev-vdW-DF2": 0.99, "PBE0-D3(BJ)": 1.01, "r²SCAN": 0.96}, "the_step_across_that_top_in_r²SCAN+rVV10": {"gas's_move_Å": 7.3, "film's_largest_move_Å": 0.1, "smallest_ring_found_that_the_gas_passes_through": "Si₅BPO₇", "top_above_the_minima_on_its_two_sides,_at_the_relaxations'_settings_eV": [0.94, 0.91]}}, "cell 5": {"search": "The potential tried 71 windows and relaxed 17 hops among 20 sites, in 17,762 force calls. The path repeats after 16.9 Å. DFT was run at 2 of its 6 tops, and at 0 of rival paths.", "highest_top": {"energy_above_the_free_gas_eV": {"r²SCAN+rVV10": 0.48, "rev-vdW-DF2": 0.59, "PBE0-D3(BJ)": 0.57, "r²SCAN": 0.75}, "r²SCAN+rVV10": {"it_is": "a converged saddle", "zero-point_energy_above_the_free_gas's_eV": 0.05, "gas's_wavenumbers_per_cm": [120, 140, 250, 270, 2490], "gas's_bonds_Å": [1.112], "nearest_contacts_Å": "N···O 2.58, N···O 2.69, N···O 2.75, N···O 2.75, N···O 2.80, N···O 2.93", "gas's_Bader_charge": -0.01, "from_its_centre_to_the_untouched_film's_nearest_atom_Å": 2.39, "film's_largest_move_Å": "O 0.53", "film's_strain_energy_eV": 0.29, "film's_bonds_changed": "none", "gas's_atoms_from_its_centre_Å": "N 0.37 -0.32 -0.26; N -0.37 0.32 0.26", "film's_atoms_within_4_Å_of_that_centre": "O 1.32 -1.05 2.02; O -1.66 -0.49 -2.18; O -1.26 -1.96 1.54; O 0.79 1.12 -2.50; O 0.64 2.74 -0.53; P 0.11 2.38 -1.82; Si 0.23 -2.24 2.12; O -1.46 2.04 -1.84; P -2.38 0.77 -2.16; O 0.83 -3.43 1.22; O -3.52 0.88 -1.13; Si 2.93 -1.11 2.21; O 1.76 2.36 2.61; Si -2.77 -2.48 1.31; O -2.77 0.88 2.67; Si 0.57 0.28 -3.90"}}, "barrier_to_diffusion_eV": {"r²SCAN+rVV10": 0.76, "rev-vdW-DF2": 0.81, "PBE0-D3(BJ)": 0.8, "r²SCAN": 0.78}, "the_step_across_that_top_in_r²SCAN+rVV10": {"gas's_move_Å": 5.6, "film's_largest_move_Å": 0.5, "smallest_ring_found_that_the_gas_passes_through": "Si₇BP₂O₁₀", "larger_ring_found_around_the_gas_at_the_top": "Si₇BP₃O₁₁", "top_above_the_minima_on_its_two_sides,_at_the_relaxations'_settings_eV": [0.53, 0.34]}}}, "run_times": ["r²SCAN+rVV10 relaxation and vibrations of the free gas, in VASP (2 atoms): 443 s on 16 vCPUs (Intel Xeon).", "single points in r²SCAN+rVV10, then rev-vdW-DF2, then r²SCAN, then PBE0-D3(BJ), in VASP, 16 runs (2 to 115 atoms): 156 to 2,119 s each on 16 vCPUs (AMD EPYC, Intel Xeon).", "r²SCAN+rVV10 relaxation of the film alone, in VASP, 12 runs (113 atoms): 315 to 996 s each on 16 vCPUs (AMD EPYC, Intel Xeon).", "the search for sites and paths with the learned potential PET-MAD-S 1.6, 5 runs (115 atoms): 2,130 to 5,601 s each on 16 vCPUs (AMD EPYC, Intel Xeon).", "r²SCAN+rVV10 relaxation of the gas at a site, in VASP, 17 runs (115 atoms): 264 to 1,949 s each on 16 vCPUs (AMD EPYC, Intel Xeon).", "r²SCAN+rVV10 search for the saddle at a top, in VASP, 8 runs (115 atoms): 519 to 1,145 s each on 16 vCPUs (AMD EPYC, Intel Xeon).", "r²SCAN+rVV10 relaxations from both sides of the highest top, in VASP, 5 runs (115 atoms): 1,370 to 3,045 s each on 16 vCPUs (AMD EPYC, Intel Xeon).", "single points in r²SCAN+rVV10, in VASP, 10 runs (113 atoms): 217 to 569 s each on 16 vCPUs (AMD EPYC, Intel Xeon).", "r²SCAN+rVV10 vibrations of the gas in the held film, in VASP, 10 runs (115 atoms): 742 to 1,122 s each on 16 vCPUs (AMD EPYC, Intel Xeon)."]}